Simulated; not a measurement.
{"formula": "Ag2SnSe2S", "space_group": "Cmc2_1", "property": "Mössbauer parameters", "of": {"nucleus": "119Sn"}, "method": {"name": "r²SCAN+rVV10", "program": "dft", "known_error": "In our tests its isomer shifts missed 27 measured ones by 0.12 mm/s on average, and its splittings were typically a quarter off, and too large for tin(II)."}, "notes": ["The parameters are for atoms at rest. The splitting has the sign of eQVzz, for the excited nucleus's tabulated quadrupole moment Q of −132 mb (Stone, IAEA, INDC(NDS)-0833, 2021).", "The isomer shift is against CaSnO₃ or SnO₂, from the density at the nucleus by a straight line that is fitted to measured shifts. How well it ranks similar crystals hasn't been tested.", "Spin–orbit coupling is left out, which can move the gradients at and beside Sn. In our tests it moved some heavy elements' by next to nothing, and Bi's in Bi₂Se₃ by over half.", "The remaining notes are on the crystal's structure and ground state.", "The ground state's two gaps alone don't show whether spin–orbit coupling has inverted the bands.", "r²SCAN+rVV10 puts Cu's and Ag's filled d levels too high, so such a compound's gap is typically 0.6 to 1.1 eV too narrow, and can close."], "structure": {"cell": {"a": 12.503, "b": 7.321, "c": 6.826}, "sites": [["Ag", "8b", 0.1468, 0.1588, 0], ["Sn", "4a", 0, 0.3321, 0.4787], ["Se", "8b", 0.1698, 0.179, 0.3802], ["S", "4a", 0, 0.3509, 0.8475]], "relaxed_in": "r²SCAN+rVV10", "starting_structure": "a calculated one from the Alexandria database"}, "values": {"sites": {"Sn": {"isomer_shift_mm_per_s": 1.68, "quadrupole_splitting_mm_per_s": 1.25, "Vzz_1e21_V_per_m2": -14.4, "asymmetry": 0.54, "Vzz_axis": "along a"}}}, "ground_state": {"method": "r²SCAN+rVV10", "program": "dft", "energy_above_hull_meV_per_atom": 39, "magnetic_order": "none"}, "notes_on_the_results": {"notes": ["By Löwdin's projections, Sn's valence shell holds 1.26 s and 2.00 p electrons, of which the p orbital along the axis of Vzz holds 0.71 electrons, and the two across it 0.64 each on average. These counts move charge from anions to cations, so they compare only between sites with like neighbours, and to about 0.03 electron. So small an imbalance says little about the gradient. In a few test crystals an s electron was worth about +3.6 mm/s of shift, and a p electron −0.4."]}, "run_times": {"this_property": ["r²SCAN+rVV10 single point with electric field gradients (12 atoms, 120 k-points): 51 s on 4 vCPUs (Intel Xeon).", "r²SCAN+rVV10 single point (12 atoms, 120 k-points): 69 s on 4 vCPUs (Intel Xeon).", "Together these used 8.0 vCPU-minutes."]}}